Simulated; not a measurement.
{"formula": "C5H2N2O6U", "space_group": "C2/c", "property": "spin–orbit splittings at the band edges", "method": {"name": "r²SCAN with spin–orbit coupling", "program": "dft", "known_error": "In our tests on 11 semiconductors with no atom heavier than tellurium, r²SCAN's split-off energies were typically 5% under the measured ones (in Carrier and Wei, arXiv:cond-mat/0403409), while its gaps are usually too narrow, and its spin splittings have had only one test against measurement (Sakano et al., arXiv:1205.3005)."}, "notes": ["The bands, and so the gap, were made self-consistent with spin–orbit coupling, with no atom moved.", "The crystal has an inversion, which with time reversal keeps every level twofold, so no band's spins are split.", "Coordinates of k are in the reciprocal axes of the conventional cell.", "The remaining notes are on the crystal's structure and ground state.", "Where empty 5f levels set the gap, that in r²SCAN+rVV10 can be far narrower than a hybrid functional's, and we haven't tested it against measurement.", "With spin–orbit coupling a gap in r²SCAN+rVV10 is usually too narrow, so it needn't be nearer the real one than the gap without."], "caution": "The crystal's structure or ground state is in some doubt; see the notes after the results.", "values": {"r²SCAN_gap_without_the_coupling_eV": 2.28, "r²SCAN_gap_with_the_coupling_eV": 2.11, "valence_top_at": "Γ", "conduction_bottom_at": "near k = (0.17, 0.06, 0)", "valence_spin_splitting_meV": 0, "valence_spin_splitting_coefficient_α_eV_Å": 0, "conduction_spin_splitting_meV": 0, "conduction_spin_splitting_coefficient_α_eV_Å": 0}, "structure": {"cell": {"a": 19.974, "b": 6.759, "c": 13.601, "beta": 123.8}, "sites": [["U", "8f", 0.1308, 0.0913, 0.4955], ["C", "8f", 0.0986, 0.4924, 0.1284], ["C", "8f", 0.1121, 0.387, 0.7885], ["C", "8f", 0.1204, 0.2376, 0.7266], ["C", "8f", 0.1227, 0.4038, 0.9036], ["C", "8f", 0.1343, 0.0244, 0.742], ["O", "8f", 0.0247, 0.0644, 0.4069], ["O", "8f", 0.1143, 0.4246, 0.4321], ["O", "8f", 0.1347, 0.0675, 0.3233], ["O", "8f", 0.1394, 0.2528, 0.9678], ["O", "8f", 0.1435, 0.0592, 0.1672], ["O", "8f", 0.2366, 0.1176, 0.5841], ["N", "8f", 0.0976, 0.4462, 0.2229], ["N", "8f", 0.1121, 0.3159, 0.6276], ["H", "8f", 0.0918, 0.3851, 0.0652], ["H", "8f", 0.0998, 0.3055, 0.2528]], "relaxed_in": "r²SCAN+rVV10", "starting_structure": "a measured one from the Crystallography Open Database"}, "ground_state": {"method": "r²SCAN+rVV10", "program": "dft", "energy_above_hull_meV_per_atom": 121, "magnetic_order": "none"}, "notes_on_the_results": {"notes": ["Without the coupling, neither edge is a threefold level that lies clear of the other bands, so no split-off energy is given.", "The remaining notes are on the crystal's structure and ground state.", "The ground state's band edges weren't searched for again with spin–orbit coupling, so its gap with that may be too wide."]}, "run_times": {"this_property": ["r²SCAN single point, 2 runs (64 atoms): 14 s (24 k-points) and 27 s (60 k-points) on 16 vCPUs (AMD EPYC).", "r²SCAN single point with band energies, 2 runs (64 atoms, 24 k-points): 14 s (bands at 5 k-points) and 33 s (bands at 50 k-points) on 16 vCPUs (AMD EPYC).", "r²SCAN+SOC single point with band energies (64 atoms, 24 k-points, with a search for the band edges over many further k-points): 85 s on 16 vCPUs (AMD EPYC).", "Together these used 46 vCPU-minutes."]}}